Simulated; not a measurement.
{"material": "amorphous SiO₂/largely crystalline HfO₂ with an oxide layer of 75% V and 25% Sc", "family": "dipole layers between amorphous silica and largely crystalline hafnia", "design": {"dopant": "V", "codopant": "Sc", "share": 25}, "added_cations_1e14_per_cm2": {"Sc": 1.81, "V": 5.44}, "method": "Learned potentials made this structure. NEP89 quenched the two films, and PET-MAD relaxed them, and then, with every mass set to 25 u, melted the middle of the stack at 5000 K, held it at 3200 K for 4.5 ps, cooled it to 1400 K in 9 ps and then to 100 K, and relaxed it. r²SCAN at 500 eV (PAW, Γ point, dipole correction) then relaxed it for up to 12 steps, towards 0.12 eV/Å. Atoms tagged 0 stayed where the potentials put them, and those tagged 2 moved as one body. The undoped stacks' and crystalline oxides' values were calculated beforehand in the DFT code, with the same PAW files. A threshold shift is the vacuum step of a blank, which is the same stack with a layer of HfO₂, less this stack's.", "check_against_measurements": "This method missed its check: for six elements, differences between mean shifts were 0.32 V off, where 0.25 was allowed and predicting no change gives 0.44. That supports a large change's direction, and not its size. The other quantities are unchecked. Measured with Sc alone, in other stacks: −0.05 V for a whole film of its oxide, with fixed charge taken out (Adachi et al., ECS Transactions 11(4), 157, 2007). No measured shift was compared for V.", "limits": "There is no silicon channel, gate metal or fixed charge, and the layer was put at the interface by hand. The potentials have no explicit long-range electrostatics. PET-MAD's energies favour large dipoles more than r²SCAN's do, so it probably exaggerates differences between layers. The slab's free faces can set its gap. The melt's height is fixed by an assumed volume for each oxide, which the added thickness mostly repeats.", "note": "This is one small glass. Its step scatters from glass to glass by 0.6 to 1.2 V, depending on the layer, so only the mean of many is a prediction. A state's shares are as the DFT code divides it among the atoms, and another division would give other shares.", "zero_of_the_shifts": "The blank only adds HfO₂ to HfO₂, which should shift nothing, yet its vacuum step lies 0.26 ± 0.05 V from that of the stack with no layer, for an unknown cause. So the zero of these shifts is unsure by about that much, and those from the blank were mostly more negative than the measured ones. This layer's mean shift is negative from the blank and positive from the stack with no layer, so the calculation doesn't show which way it moves a threshold.", "threshold_shift_of_all_cells_V": {"mean": -0.127, "standard_error": 0.072, "cells": 121, "mean_from_the_stack_with_no_layer": 0.141}, "r2SCAN": {"vacuum_step_hafnia_less_silica_eV": -1.179, "slab_gap_eV": 1.939, "highest_filled_state_shares": {"O": 0.95, "Si": 0.0, "Hf": 0.05, "V": 0.0, "Sc": 0.0}, "lowest_empty_state_shares": {"O": 0.25, "Si": 0.01, "Hf": 0.01, "V": 0.73, "Sc": 0.01}, "threshold_shift_V": -0.341, "largest_force_left_eV_per_angstrom": 0.495, "dopants": {"Sc": {"effective_coordination_number": 4.7, "oxygen_bond_angstrom": 2.035, "share_of_its_oxygens_on_Si": 0.3, "share_of_its_oxygens_on_Hf": 0.2}, "V": {"effective_coordination_number": 3.76, "oxygen_bond_angstrom": 1.707, "share_of_its_oxygens_on_Si": 0.3, "share_of_its_oxygens_on_Hf": 0.35}}, "Si_O_Si_bridges": 43, "oxygens_on_one_Si": 10, "O_O_bonds": 0}, "structure_from_the_learned_potentials": {"cell_angstrom": [10.5, 10.5, 30.0], "elements": "O Si O Si O O O Si O O Si Si O O Si Si O Si O Si O O O O O O Si O O Si Si O Si O O O O O O O O O Si O Si Si Si Si O O O O O O O O Si Si O O O O Si Si O O Si O O O O Si O O Hf O Hf O O O O O O O Hf Hf O Hf O O O O O O O O O O O Hf O Hf O O O Hf Hf O Hf O Hf O O O O Hf O O O O O Hf Hf Hf O Hf O Hf O O O O O Hf Hf O Hf Hf Hf O Hf O Hf O O V O V O O O V Sc O O O O V O O O O O O O O O Sc V V", "tags": "10011010111001110001011000111001110010000001100101111000100010110011111012112111111111122212211122222221211122212221212122211111222121122221112211111111111111111111111111", "positions_angstrom": [[2.964, 2.286, 18.878], [8.084, 5.656, 6.761], [2.458, 1.23, 7.957], [10.166, 1.026, 12.236], [3.96, 5.746, 9.986], [4.621, 7.228, 5.666], [2.464, 3.352, 9.972], [8.967, 0.831, 7.345], [2.124, 8.868, 12.883], [4.068, 9.64, 11.296], [3.471, 4.388, 10.787], [7.81, 8.662, 6.962], [7.625, 8.585, 8.595], [8.179, 6.915, 10.579], [1.157, 7.644, 12.514], [5.486, 10.053, 10.634], [8.011, 5.58, 8.389], [2.859, 3.557, 5.928], [8.404, 7.239, 6.434], [7.869, 8.429, 10.164], [5.014, 1.647, 7.403], [10.132, 8.138, 12.696], [9.025, 3.876, 13.39], [6.356, 9.006, 6.33], [0.539, 3.223, 8.125], [4.599, 8.04, 8.129], [5.907, 2.552, 11.1], [9.2, 4.62, 10.689], [3.067, 0.859, 13.202], [5.016, 5.669, 6.08], [3.93, 6.607, 8.555], [6.575, 8.922, 10.987], [1.229, 7.382, 9.41], [2.9, 4.966, 12.196], [9.648, 1.973, 6.396], [4.716, 5.544, 7.658], [0.586, 0.337, 11.058], [10.43, 6.488, 9.113], [6.643, 5.344, 5.996], [5.637, 10.237, 8.919], [2.336, 6.854, 8.313], [2.965, 3.714, 7.539], [6.07, 1.26, 8.55], [7.098, 3.342, 11.815], [3.408, 9.86, 12.798], [10.417, 3.417, 6.606], [4.815, 8.59, 6.6], [9.346, 9.167, 13.645], [9.85, 0.458, 8.639], [9.163, 9.303, 10.472], [7.778, 7.21, 16.548], [0.416, 1.499, 13.535], [1.514, 7.16, 11.003], [3.967, 4.629, 5.333], [7.546, 1.38, 7.903], [0.984, 8.976, 9.205], [4.301, 9.428, 15.589], [3.644, 0.997, 6.815], [3.87, 9.921, 6.385], [9.304, 4.615, 6.376], [4.601, 3.408, 11.4], [1.226, 3.705, 5.624], [9.0, 5.861, 9.664], [8.698, 3.562, 11.814], [8.76, 9.914, 6.557], [3.258, 1.998, 5.568], [10.427, 10.039, 9.81], [5.867, 0.95, 11.416], [6.069, 2.542, 9.507], [1.195, 6.428, 13.597], [9.03, 0.008, 12.834], [2.073, 2.758, 8.491], [9.402, 2.182, 11.412], [3.27, 9.099, 22.845], [8.739, 3.663, 19.3], [8.39, 5.194, 20.619], [1.518, 7.985, 23.131], [1.569, 5.144, 20.886], [10.098, 9.339, 15.069], [1.579, 2.457, 21.017], [10.201, 7.752, 19.083], [5.889, 7.096, 14.838], [2.869, 2.639, 16.372], [6.574, 10.267, 18.857], [3.358, 1.132, 20.547], [3.305, 6.238, 20.474], [3.404, 10.303, 18.795], [10.269, 0.072, 24.234], [8.517, 4.169, 24.66], [5.016, 4.169, 24.667], [5.204, 1.673, 17.213], [8.52, 1.363, 24.609], [1.52, 9.423, 24.658], [4.972, 7.744, 21.025], [7.467, 2.131, 18.648], [10.378, 2.449, 19.084], [10.268, 9.099, 22.844], [8.517, 9.421, 24.66], [5.018, 6.612, 24.61], [3.27, 5.319, 24.236], [10.265, 1.322, 22.649], [3.27, 0.068, 24.236], [1.515, 6.613, 24.603], [8.481, 2.495, 20.991], [1.514, 1.365, 24.606], [1.53, 8.964, 19.26], [10.253, 6.357, 20.532], [8.508, 10.46, 20.631], [6.768, 0.07, 24.236], [3.271, 3.849, 22.845], [8.516, 2.734, 23.134], [8.531, 7.733, 21.002], [6.764, 3.85, 22.846], [3.27, 1.322, 22.654], [5.019, 9.42, 24.663], [10.345, 1.036, 20.515], [6.763, 6.573, 22.654], [2.765, 5.204, 18.608], [6.766, 9.101, 22.844], [1.204, 8.924, 17.17], [10.268, 6.571, 22.65], [8.517, 7.984, 23.134], [6.767, 5.318, 24.238], [1.516, 3.796, 19.387], [5.066, 5.286, 20.386], [8.522, 8.988, 19.266], [5.032, 10.376, 20.824], [4.99, 8.98, 19.398], [1.521, 4.171, 24.66], [3.269, 6.572, 22.652], [5.022, 1.363, 24.612], [1.506, 7.694, 20.923], [8.519, 6.61, 24.604], [7.102, 0.843, 17.117], [6.694, 6.351, 20.586], [10.269, 3.847, 22.844], [5.018, 7.982, 23.135], [1.52, 2.733, 23.132], [10.269, 5.319, 24.233], [10.347, 4.935, 19.019], [6.723, 1.196, 20.503], [3.349, 0.198, 15.979], [5.017, 2.732, 23.136], [6.767, 1.324, 22.652], [10.366, 10.226, 18.878], [2.325, 5.107, 13.845], [6.737, 7.765, 19.102], [10.452, 9.965, 16.703], [5.333, 5.765, 17.223], [1.634, 3.684, 14.244], [9.629, 3.782, 16.092], [6.914, 8.17, 15.36], [3.438, 6.345, 17.031], [7.13, 4.531, 15.423], [1.601, 10.426, 20.699], [0.619, 0.913, 16.354], [8.572, 9.897, 17.206], [6.907, 5.623, 16.761], [7.862, 1.86, 15.527], [3.896, 8.167, 16.454], [3.318, 7.704, 19.008], [4.397, 9.278, 13.982], [7.88, 8.533, 13.986], [5.96, 9.676, 16.007], [5.069, 2.362, 20.942], [3.274, 5.56, 15.17], [7.607, 4.916, 18.089], [1.963, 1.644, 14.64], [3.54, 1.495, 17.318], [8.498, 3.422, 15.041]]}, "structure_after_r2SCAN": {"cell_angstrom": [10.5, 10.5, 30.0], "elements": "O Si O Si O O O Si O O Si Si O O Si Si O Si O Si O O O O O O Si O O Si Si O Si O O O O O O O O O Si O Si Si Si Si O O O O O O O O Si Si O O O O Si Si O O Si O O O O Si O O Hf O Hf O O O O O O O Hf Hf O Hf O O O O O O O O O O O Hf O Hf O O O Hf Hf O Hf O Hf O O O O Hf O O O O O Hf Hf Hf O Hf O Hf O O O O O Hf Hf O Hf Hf Hf O Hf O Hf O O V O V O O O V Sc O O O O V O O O O O O O O O Sc V V", "tags": "10011010111001110001011000111001110010000001100101111000100010110011111012112111111111122212211122222221211122212221212122211111222121122221112211111111111111111111111111", "positions_angstrom": [[3.67, 2.161, 18.276], [8.084, 5.656, 6.761], [2.458, 1.23, 7.957], [10.364, 1.205, 12.126], [3.971, 5.715, 9.983], [4.621, 7.228, 5.666], [2.481, 3.326, 9.97], [8.967, 0.831, 7.345], [2.562, 8.45, 12.951], [4.114, 9.558, 11.206], [3.48, 4.363, 10.786], [7.81, 8.662, 6.962], [7.625, 8.585, 8.595], [8.252, 6.972, 10.584], [1.392, 7.547, 12.377], [5.524, 10.05, 10.613], [8.011, 5.58, 8.389], [2.859, 3.557, 5.928], [8.404, 7.239, 6.434], [7.91, 8.48, 10.165], [5.014, 1.647, 7.403], [10.552, 8.396, 12.313], [9.188, 4.037, 13.275], [6.356, 9.006, 6.33], [0.539, 3.223, 8.125], [4.599, 8.04, 8.129], [5.932, 2.548, 11.126], [9.186, 4.626, 10.626], [3.1, 0.591, 13.179], [5.016, 5.669, 6.08], [3.93, 6.607, 8.555], [6.621, 8.946, 11.0], [1.236, 7.379, 9.372], [2.827, 4.836, 12.207], [9.648, 1.973, 6.396], [4.716, 5.544, 7.658], [0.701, 0.44, 10.947], [10.43, 6.488, 9.113], [6.643, 5.344, 5.996], [5.637, 10.237, 8.919], [2.336, 6.854, 8.313], [2.965, 3.714, 7.539], [6.07, 1.26, 8.55], [7.123, 3.34, 11.855], [3.615, 9.65, 12.77], [10.417, 3.417, 6.606], [4.815, 8.59, 6.6], [9.833, 9.196, 13.497], [9.85, 0.458, 8.639], [9.138, 9.44, 10.494], [8.102, 6.82, 16.1], [0.711, 2.017, 13.186], [1.725, 7.06, 10.882], [3.967, 4.629, 5.333], [7.546, 1.38, 7.903], [0.984, 8.976, 9.205], [5.075, 9.474, 15.388], [3.644, 0.997, 6.815], [3.87, 9.921, 6.385], [9.304, 4.615, 6.376], [4.623, 3.409, 11.418], [1.226, 3.705, 5.624], [8.998, 5.888, 9.648], [8.718, 3.589, 11.763], [8.76, 9.914, 6.557], [3.258, 1.998, 5.568], [10.452, 10.069, 9.806], [5.858, 0.942, 11.435], [6.077, 2.524, 9.532], [1.045, 6.352, 13.429], [9.44, 0.144, 12.968], [2.073, 2.758, 8.491], [9.352, 2.182, 11.333], [3.981, 8.919, 22.341], [9.416, 3.558, 18.763], [9.16, 5.009, 20.206], [2.229, 7.804, 22.626], [2.247, 4.971, 20.408], [10.781, 9.216, 14.795], [2.313, 2.31, 20.48], [10.89, 7.643, 18.608], [6.305, 7.064, 14.193], [3.816, 2.777, 15.574], [7.214, 10.1, 18.33], [4.056, 0.966, 20.055], [3.997, 6.041, 20.04], [4.01, 10.025, 18.582], [10.979, -0.108, 23.729], [9.228, 3.989, 24.155], [5.727, 3.988, 24.163], [6.065, 1.772, 16.705], [9.231, 1.183, 24.104], [2.231, 9.243, 24.153], [5.671, 7.545, 20.508], [8.218, 1.943, 18.182], [11.076, 2.332, 18.562], [10.978, 8.919, 22.34], [9.228, 9.241, 24.155], [5.728, 6.432, 24.106], [3.98, 5.139, 23.731], [10.976, 1.142, 22.145], [3.981, -0.112, 23.732], [2.226, 6.433, 24.098], [9.224, 2.337, 20.473], [2.225, 1.184, 24.102], [2.257, 8.858, 18.906], [10.943, 6.208, 20.047], [9.219, 10.291, 20.075], [7.479, -0.11, 23.732], [3.981, 3.669, 22.34], [9.227, 2.553, 22.629], [9.22, 7.542, 20.508], [7.475, 3.67, 22.342], [3.981, 1.142, 22.149], [5.729, 9.24, 24.159], [11.007, 0.931, 20.016], [7.474, 6.393, 22.15], [3.397, 5.082, 18.099], [7.476, 8.921, 22.339], [2.06, 8.741, 16.731], [10.978, 6.391, 22.145], [9.228, 7.804, 22.629], [7.477, 5.138, 23.733], [2.184, 3.67, 18.884], [5.712, 5.074, 19.982], [9.17, 8.762, 18.79], [5.783, 10.212, 20.345], [5.661, 8.796, 18.902], [2.232, 3.991, 24.155], [3.98, 6.392, 22.148], [5.732, 1.183, 24.108], [2.196, 7.53, 20.474], [9.23, 6.43, 24.099], [7.856, 0.64, 16.679], [7.393, 6.096, 20.055], [10.98, 3.667, 22.34], [5.729, 7.802, 22.63], [2.23, 2.553, 22.628], [10.98, 5.139, 23.728], [11.03, 4.829, 18.513], [7.414, 1.027, 20.005], [4.114, 0.167, 15.914], [5.728, 2.552, 22.632], [7.477, 1.144, 22.148], [11.178, 10.14, 18.329], [2.305, 5.204, 13.831], [7.445, 7.582, 18.623], [11.27, 9.822, 16.413], [5.698, 5.662, 16.788], [1.697, 3.908, 14.594], [9.67, 3.982, 16.215], [7.328, 7.948, 14.973], [3.855, 6.524, 16.752], [7.228, 4.109, 15.287], [2.208, 10.297, 20.335], [1.35, 0.823, 15.983], [9.323, 9.709, 16.816], [7.262, 5.315, 16.564], [8.628, 1.752, 15.128], [5.071, 8.223, 16.393], [3.948, 7.507, 18.576], [4.794, 9.234, 13.824], [8.479, 8.342, 13.779], [6.731, 9.762, 15.433], [5.762, 2.194, 20.413], [3.362, 6.0, 14.871], [7.797, 4.816, 18.11], [2.203, 1.831, 14.377], [4.399, 1.739, 16.693], [8.838, 3.419, 14.918]]}, "run_times": ["melt and quench of 2 cells with the learned potential PET-MAD, 64 runs (170 atoms): 3,135 to 6,532 s each on 4 vCPUs (AMD EPYC).", "r²SCAN relaxation, 127 runs (170 atoms): 95 to 1,466 s each on 16 vCPUs (AMD EPYC, Intel Xeon).", "HSE06 single point, 4 runs (170 atoms): 606 to 835 s each on 16 vCPUs (AMD EPYC)."]}